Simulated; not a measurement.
{"reaction": "Co(acac)(C2H4)2 → Co(acac)(C2H4) + C2H4", "what": "Loss of C2H4 from (acetylacetonato)bis(ethylene)cobalt as a neutral molecule, in the gas", "ligands": {"acac": "acetylacetonato", "C2H4": "ethylene"}, "about": "Each species is calculated as one uncharged molecule in vacuum, in its lowest form found, whatever its form in a real solid, liquid or vapour. Molecules are chosen to fill series, and some have never been made.", "series": ["Loss of C2H4 from M(acac)(C2H4)2 as a neutral molecule, in the gas", "Loss of C2H4 from Co(C2H4)2Z as a neutral molecule, in the gas"], "method": {"program": "The DFT code, in Gaussian basis sets, with all electrons and scalar relativity (X2C).", "structures": "Shapes, conformers and spins were searched with the learned potential OrbMol-v2. The lowest few of each spin were then relaxed in PBE0-D3(BJ), which also gave the harmonic vibrations. That used x2c-TZVPPall on C and H, and the energies' basis on other atoms.", "energies": "Single points on those structures, each with a search for lower electronic states, in x2c-TZVPPall (quadruple zeta from K on) with added diffuse functions, and with no counterpoise correction. Open shells are unrestricted, and so is a singlet where that lowers it. Each species has the spin that is lowest in ωB97M-V, which is the main method. ωB97M(2) is a double hybrid. Its second-order term can fail badly for a partly filled d shell, above all in the first row.", "CCSD(T)": "On restricted Hartree–Fock orbitals, in x2c-TZVPPall, plus MP2's change on going to x2c-QZVPPall with added diffuse functions. Hf to Hg instead have cc-pwCVTZ-PP and cc-pwCVQZ-PP, with core potentials. The valence is correlated, with any shells just under it, and the rest is frozen. It isn't extrapolated to a complete basis.", "thermal_terms": "An ideal gas at 1 bar, of rigid rotors with PBE0-D3(BJ)'s unscaled harmonic vibrations. The entropy of modes under about 100 cm⁻¹ is damped by Grimme's formula. Only one conformer counts, so entropies and free energies of floppy molecules are rough. All the methods share these terms, and the spin–orbit shift.", "charges_and_bond_orders": "Intrinsic charges and spin populations come from the DFT code's own form of intrinsic atomic orbitals, and bond orders are Wiberg–Mayer indices in similar orbitals.", "spin_orbit_coupling": "Only degenerate radicals' first-order lowering is counted, from their PBE0 orbitals, or for a free atom from the DFT code's built-in PBE atom."}, "check_against_measurements": "On 25 measured binding enthalpies of neutral ligands (mostly CO on transition metals, and amines and ethers on group 13), ωB97M-V is off by a mean of 13 kJ/mol (12%), and misses the marks that were set beforehand. Its changes between like molecules are 52% off, and 23 of the 27 clear ones have the right sign. The other methods' mean errors are PBE0-D3(BJ) 14% (a miss), r²SCAN-D4 17% (a miss), ωB97M(2) 27% (a miss), CCSD(T) 9.9% on 18. CCSD(T)'s leaves out 2 cases with a free Cu atom or opposed spins, withheld by a rule made after this check showed that such values can be far off.", "check_of_the_search": "Of 139 random reactions that were searched again, with 2.5 times the effort and other random starts, 0 of 263 species and 2 of 32 saddles came out over 4 kJ/mol lower. The largest fall in a barrier was 41 kJ/mol (13%). The reaction enthalpies moved by a mean of 0.1 kJ/mol (0.04%). That leaves out 1 whose repeat hadn't ended.", "doubts": ["Some of these results are doubtful; see the notes after them."], "products_less_reactants": {"enthalpy_at_298_K_kJ_per_mol": {"ωB97M-V": 49.6, "PBE0-D3(BJ)": 55.5, "r²SCAN-D4": 70.4, "ωB97M(2)": 70.3, "CCSD(T)": 60.5}, "agreement": "The 5 values agree on its sign. They span 21 kJ/mol, or 42% of ωB97M-V's.", "its_parts_kJ_per_mol": {"ωB97M-V electronic energy": 56.4, "spin–orbit shift": 0.0, "PBE0-D3(BJ) zero-point energy": -8.3, "heating to 298 K": 1.5}, "PBE0-D3(BJ)_entropy_at_298_K_J_per_mol_K": 165, "ωB97M-V_Gibbs_energy_at_1_bar_kJ_per_mol": {"298 K": 0, "500 K": -34, "700 K": -67}, "D3(BJ)_dispersion's_part_of_PBE0's_value_kJ_per_mol": 16.1}, "the_broken_bond_in_PBE0-D3(BJ)": {"ligand": "C2H4", "binds": "by 2 of its 2 possible donor atoms", "distances_Å": {"Co–C": [2.059, 2.153]}, "sum_of_those_bonds'_orders": 0.71, "ligand's_intrinsic_charge_e": -0.2, "ligand's_Bader_charge_e": -0.13, "electronic_energy_to_part_the_unrelaxed_fragments_kJ_per_mol": 126, "their_relaxation_afterwards_kJ_per_mol": {"the rest": -47, "the ligand": -17}}, "ceilings_on_the_rate": {"method": "A rough ceiling, as no path was searched: the equilibrium constant, times the rate at which the two products would rejoin if every collision of hard spheres 5 Å across did so, and at most kT/h. A barrier to rejoining, a change of spin or the need to line up makes the real rate lower, perhaps by powers of ten. It's the forward rate alone, in the high-pressure limit, so a small molecule at a reactor's pressure can be far slower, and a surface far faster. The rates aren't checked against measurements, and an error of 10 kJ/mol changes one 8-fold at 300 °C. The methods share their entropies, whose error can be tenfold too, and isn't in the spread.", "200 °C": {"log10_of_the_rate_per_s": {"ωB97M-V": 13.0, "PBE0-D3(BJ)": 12.5, "r²SCAN-D4": 10.8, "ωB97M(2)": 10.8, "CCSD(T)": 11.9}, "spread_across_methods_in_powers_of_ten": 2.2, "at the cap that kT/h sets": ["ωB97M-V"]}, "300 °C": {"log10_of_the_rate_per_s": {"ωB97M-V": 13.1, "PBE0-D3(BJ)": 13.1, "r²SCAN-D4": 12.1, "ωB97M(2)": 12.1, "CCSD(T)": 13.0}, "spread_across_methods_in_powers_of_ten": 0.9, "at the cap that kT/h sets": ["ωB97M-V", "PBE0-D3(BJ)"]}, "400 °C": {"log10_of_the_rate_per_s": {"ωB97M-V": 13.1, "PBE0-D3(BJ)": 13.1, "r²SCAN-D4": 13.0, "ωB97M(2)": 13.0, "CCSD(T)": 13.1}, "spread_across_methods_in_powers_of_ten": 0.1, "at the cap that kT/h sets": ["ωB97M-V", "PBE0-D3(BJ)", "CCSD(T)"]}}, "species": [{"species": "Co(acac)(C2H4)2", "name": "(acetylacetonato)bis(ethylene)cobalt", "formula": "C9H15CoO2", "spin": "triplet", "⟨S²⟩_in_ωB97M-V": 2.072, "spins_tried": ["singlet", "triplet"], "electronic_energies_of_other_low_spins_over_this_one_kJ_per_mol": {"singlet": {"ωB97M-V": 40.5, "PBE0-D3(BJ)": 48.8, "r²SCAN-D4": 17.1, "ωB97M(2)": -69.8}}, "starts_relaxed": {"by the learned potential": 66, "by DFT, until clearly higher": 5}, "in_PBE0-D3(BJ)": {"bonds_to_the_centre": [{"ligand": "acac", "count": 1, "binds": "by 2 of its 2 possible donor atoms", "distances_Å": {"Co–O": [1.922, 2.025]}, "sum_of_those_bonds'_orders": 0.52, "ligand's_intrinsic_charge_e": -0.7}, {"ligand": "C2H4", "count": 2, "binds": "by 2 of its 2 possible donor atoms", "distances_Å": {"Co–C": [2.059, 2.153]}, "sum_of_those_bonds'_orders": 0.71, "ligand's_intrinsic_charge_e": -0.2}], "angles_degrees": {"C2H4–Co–C2H4": [115], "C2H4–Co–O": [99, 120], "O–Co–O": [95]}, "centre's_charge_e": {"intrinsic": 1.1, "Bader": 0.99}, "centre's_intrinsic_spin_population": 2.08, "dipole_moment_D": 0.42, "highest_filled_level_eV": -5.61, "orbital_gap_eV": 4.69, "zero_point_energy_kJ_per_mol": 577.9, "entropy_at_298_K_J_per_mol_K": 523, "strongest_harmonic_infrared_bands_[cm⁻¹,km/mol]": [[1294, 110], [1451, 192], [1510, 159], [1568, 403], [1652, 511]], "atoms_Å": "Co 0.000 0.000 0.000; C 2.164 -3.280 -1.480; C 1.801 -1.853 -1.187; O 0.726 -1.698 -0.532; C 2.642 -0.836 -1.641; C 2.452 0.545 -1.454; C 3.475 1.489 -2.023; O 1.490 1.082 -0.845; H 2.263 -3.824 -0.538; H 1.350 -3.750 -2.036; H 3.088 -3.369 -2.047; H 3.523 -1.139 -2.188; H 3.886 2.098 -1.215; H 2.982 2.171 -2.718; H 4.285 0.975 -2.536; C -1.579 0.170 -1.312; C -1.518 1.376 -0.660; H -1.071 0.021 -2.259; H -2.326 -0.572 -1.053; H -2.234 1.620 0.113; H -0.949 2.204 -1.064; C -0.064 1.249 1.751; C 0.425 -0.005 2.015; H 0.599 2.068 1.502; H -1.071 1.519 2.040; H -0.190 -0.760 2.495; H 1.492 -0.204 2.000"}}, {"species": "Co(acac)(C2H4)", "name": "(acetylacetonato)(ethylene)cobalt", "formula": "C7H11CoO2", "spin": "triplet", "⟨S²⟩_in_ωB97M-V": 2.06, "spins_tried": ["singlet", "triplet"], "electronic_energies_of_other_low_spins_over_this_one_kJ_per_mol": {"broken-symmetry singlet (a mixture of spins, with ⟨S²⟩ = 0.77 in ωB97M-V)": {"ωB97M-V": 58.7, "PBE0-D3(BJ)": 61.9, "r²SCAN-D4": 57.6, "ωB97M(2)": 31.4}}, "starts_relaxed": {"by the learned potential": 54, "by DFT, until clearly higher": 3}, "in_PBE0-D3(BJ)": {"bonds_to_the_centre": [{"ligand": "acac", "count": 1, "binds": "by 2 of its 2 possible donor atoms", "distances_Å": {"Co–O": [1.917, 1.968]}, "sum_of_those_bonds'_orders": 0.52, "ligand's_intrinsic_charge_e": -0.7}, {"ligand": "C2H4", "count": 1, "binds": "by 2 of its 2 possible donor atoms", "distances_Å": {"Co–C": [1.97, 1.976]}, "sum_of_those_bonds'_orders": 1.05, "ligand's_intrinsic_charge_e": -0.36}], "angles_degrees": {"C2H4–Co–O": [118, 146], "O–Co–O": [95]}, "centre's_charge_e": {"intrinsic": 1.05, "Bader": 0.99}, "centre's_intrinsic_spin_population": 2.14, "dipole_moment_D": 1.36, "highest_filled_level_eV": -5.85, "orbital_gap_eV": 4.64, "zero_point_energy_kJ_per_mol": 435.4, "entropy_at_298_K_J_per_mol_K": 470, "strongest_harmonic_infrared_bands_[cm⁻¹,km/mol]": [[1235, 73], [1447, 229], [1503, 143], [1572, 432], [1645, 528]], "atoms_Å": "Co 0.000 0.000 0.000; C 1.914 -3.413 1.517; C 1.479 -2.367 0.535; O 0.659 -1.508 0.983; C 1.973 -2.407 -0.770; C 1.647 -1.505 -1.795; C 2.234 -1.721 -3.160; O 0.889 -0.501 -1.682; H 2.614 -4.126 1.087; H 2.377 -2.924 2.377; H 1.035 -3.944 1.887; H 2.651 -3.212 -1.018; H 2.889 -2.589 -3.204; H 1.422 -1.842 -3.880; H 2.791 -0.829 -3.453; C -0.755 1.634 0.802; C -0.855 1.678 -0.597; H -1.627 1.385 1.401; H 0.005 2.210 1.322; H -0.174 2.274 -1.194; H -1.801 1.442 -1.078"}}, {"species": "C2H4", "name": "ethylene", "formula": "C2H4", "smiles": "C=C", "spin": "singlet"}], "notes_on_the_results": {"doubts": ["The methods disagree on the spin of Co(acac)(C2H4)2: the singlet is lower in ωB97M(2). Every value is for the triplet."]}, "run_times": ["search over shapes, conformers and spins, with the learned potential OrbMol-v2, 3 runs (6 to 27 atoms): 14 to 490 s each on 4 vCPUs (AMD EPYC).", "PBE0-D3(BJ) relaxations and vibrations, in the DFT code (27 atoms): 1,224 s on 16 vCPUs (AMD EPYC).", "single points in four functionals, with PBE0's charges and bond orders, in the DFT code, 2 runs (27 atoms): 320 to 406 s each on 16 vCPUs (AMD EPYC).", "PBE0-D3(BJ) relaxations and vibrations, in the DFT code (21 atoms): 1,908 s on 8 vCPUs (AMD EPYC).", "single points in four functionals, with PBE0's charges and bond orders, in the DFT code, 2 runs (21 atoms): 901 to 915 s each on 8 vCPUs (AMD EPYC).", "PBE0-D3(BJ) relaxations and vibrations, in the DFT code (6 atoms): 10 s on 4 vCPUs (AMD EPYC).", "single points in four functionals, with PBE0's charges and bond orders, in the DFT code (6 atoms): 17 s on 4 vCPUs (AMD EPYC).", "CCSD(T) in a triple-zeta basis, and MP2 in a quadruple-zeta one, in the DFT code, 2 runs (21 to 27 atoms): 214 to 248 s each on one H200.", "CCSD(T) in a triple-zeta basis, and MP2 in a quadruple-zeta one, in the DFT code (6 atoms): 5 s on 4 vCPUs (AMD EPYC).", "PBE0-D3(BJ) single points of the two unrelaxed fragments, in the DFT code (21 atoms): 34 s on 8 vCPUs (AMD EPYC)."]}